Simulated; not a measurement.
{"formula": "YRh4Zn3", "space_group": "P4/mmm", "property": "relaxed structure and formation energy", "method": {"name": "r²SCAN", "program": "dft", "known_error": "On alloys and other crystals with few anions or none in our tests, it missed measured formation enthalpies by 0.05 eV per atom and volumes by 1.5% on average. Its competing phases and elements may have used any of our builds. Put on one zero, their energies agreed within 0.13 meV per atom in nine of ten, but about one magnetic run in fifty ended in another state."}, "notes": ["A learned potential took the relaxation's first steps, and DFT finished it. No distortion of lower symmetry was looked for, except any that an order of spins or orbitals brings, so the crystal may be unstable against one.", "The hull is built from a list of measured and predicted phases of these elements, in the same method. Most of those were relaxed by a learned potential and then loosely by DFT, which in a few left the potential's cell as it was.", "In our tests the cohesive energies of 22 transition metals missed by 0.4 eV per atom on average, and a compound carries its elements' errors in proportion.", "The states at the Fermi level are averaged over about 0.1 eV.", "A label such as Zn1 counts that element's sites, in the structure's order.", "The formation energy is relative to hcp Y (ferromagnetic in r²SCAN, unlike the real metal; the moments lower that metal by about 40 meV per Y atom), fcc Rh and hcp Zn.", "Our list of phases has no other structure of this formula, so none was compared."], "structure": {"cell": {"a": 4.35, "c": 6.271}, "sites": [["Y", "1a", 0, 0, 0], ["Rh", "4i", 0, 0.5, 0.2727], ["Zn", "1b", 0, 0, 0.5], ["Zn", "1c", 0.5, 0.5, 0], ["Zn", "1d", 0.5, 0.5, 0.5]], "relaxed_in": "r²SCAN", "before_relaxation": {"source": "a calculated one from the Alexandria database", "space_group": "P4/mmm", "cell": {"a": 4.39, "c": 6.366}, "sites": [["Y", "1a", 0, 0, 0], ["Rh", "4i", 0, 0.5, 0.2718], ["Zn", "1b", 0, 0, 0.5], ["Zn", "1c", 0.5, 0.5, 0], ["Zn", "1d", 0.5, 0.5, 0.5]]}}, "values": {"formation_energy_eV_per_atom": -0.545, "energy_above_hull_meV_per_atom": 26, "cohesive_energy_eV_per_atom": 4.33, "band_gap_eV": 0.0, "states_at_fermi_level_per_eV_per_atom": 0.45, "unenhanced_sommerfeld_coefficient_mJ_per_K2_per_mol_of_atoms": 1.06, "density_g_per_cm3": 9.75, "volume_Å3_per_atom": 14.84, "magnetic_order": "none", "dimensions_of_bonding": 3, "is_polar": false, "nearest_neighbours_Å": {"Rh–Zn": 2.6, "Y–Rh": 2.77}, "neighbours": {"Y": "8 Rh at 2.77 Å and 6 Zn (4 at 3.08 and 2 at 3.14 Å)", "Rh": "6 Zn (4 at 2.60 and 2 at 2.77 Å), 2 Y at 2.77 Å and 5 Rh (1 at 2.85 and 4 at 3.08 Å)", "Zn1": "8 Rh at 2.60 Å, 4 Zn at 3.08 Å and 2 Y at 3.14 Å", "Zn2": "8 Rh at 2.77 Å, 4 Y at 3.08 Å and 2 Zn at 3.14 Å", "Zn3": "8 Rh at 2.60 Å and 6 Zn (4 at 3.08 and 2 at 3.14 Å)"}, "lowest_mixture_of_other_formulas": [{"formula": "Rh3Zn4", "space_group": "R-3", "share_of_atoms": 0.625, "formation_energy_eV_per_atom": -0.451, "structure_is_from": "Alexandria"}, {"formula": "YRh2", "space_group": "Fd-3m", "share_of_atoms": 0.268, "formation_energy_eV_per_atom": -0.774, "structure_is_from": "the Materials Project"}, {"formula": "Y2Rh3Zn", "space_group": "R-3m", "share_of_atoms": 0.107, "formation_energy_eV_per_atom": -0.77, "structure_is_by_analogy": true}], "energy_above_that_mixture_meV_per_atom": 26}, "notes_on_the_results": {"notes": ["No lower state came from starting with parallel spins."]}, "run_times": {"relaxation_and_ground_state": ["The learned potential PET-MAD, first guess at the structure, which DFT may not use (8 atoms): 13 s on 4 vCPUs (AMD EPYC).", "r²SCAN single point, 5 runs (8 atoms): from 7 s (256 k-points, light settings) to 14 s (256 k-points, spin-polarised, light settings) on 4 vCPUs (AMD EPYC), summing to 49 s.", "r²SCAN relaxation (8 atoms, 288 k-points, 5 steps): 11 s on 4 vCPUs (AMD EPYC).", "r²SCAN relaxation (8 atoms, 720 k-points, 4 steps): 7 s on 16 vCPUs (AMD EPYC).", "r²SCAN single point with band energies (8 atoms, 392 k-points, bands at 186 k-points): 14 s on 4 vCPUs (Intel Xeon).", "Together these used 7.7 vCPU-minutes."]}}